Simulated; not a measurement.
{"formula": "HfRhCu2", "space_group": "I4/mmm", "property": "orbital make-up of the electronic states", "method": {"name": "r²SCAN, with Löwdin's projections of the states", "program": "our DFT code", "known_error": "In our tests on 61 crystals, our DFT code and VASP agreed within 0.05 eV on a centre and 1 point on a share nine times in ten, but another choice of orbitals often changes a share by 10 to 60% of itself, and typically moves a centre by 0.1 eV, or by 0.3 for an early metal's d and 0.7 for a metal's p."}, "notes": ["Our DFT code projects the states on free atoms' orbitals, made orthogonal by Löwdin's method, and our own script averages over energy, so counts and shares are approximate.", "A shell's centre is the mean energy of the middle 80% of its filled states, over all its element's atoms, and its marks are the means around their 10% and 90% points. Its count includes its share of the bonds, so a formally empty shell has one too.", "Energies are from the Fermi level, and states are counted down to −12 eV, or −17 for Hf 5d. A shell may have gaps between its marks, so its centre is a mean and needn't be a level. Weight in a distant band can pull a mark far out, and the centre too.", "Densities of states are of both spins, and are converged to about 5%, except beside narrow peaks and in dips. Those at the Fermi level are averaged over about 0.1 eV, so beside a steep edge they take in its tail.", "These states are calculated without spin–orbit coupling, which would split Hf 5d."], "caution": "Some of these results are doubtful; see the notes after them.", "values": {"filled_shells": {"Hf 5d": {"electrons_per_atom": 3.1, "centre_eV": -3.39, "lower_mark_eV": -5.6, "upper_mark_eV": -0.9}, "Rh 4d": {"electrons_per_atom": 8.4, "centre_eV": -3.1, "lower_mark_eV": -5.1, "upper_mark_eV": -1.4}, "Cu 3d": {"electrons_per_atom": 9.7, "centre_eV": -3.35, "lower_mark_eV": -4.5, "upper_mark_eV": -2.2}}, "states_at_the_fermi_level_per_eV_per_atom": 0.32, "mean_states_per_eV_per_atom_in_ranges_from_the_fermi_level": {"−1.5 to 0 eV": 0.48, "−0.3 to 0 eV": 0.33, "0 to 0.3 eV": 0.3, "0 to 1.5 eV": 0.34}, "shares_at_the_fermi_level_percent": {"Hf 5d": 30, "Rh 4d": 15, "Cu 3d": 13, "the rest": 42}, "states_at_the_fermi_level_per_eV_per_atom_of_its_element": {"Hf 5d": 0.39, "Rh 4d": 0.19, "Cu 3d": 0.086}}, "structure": {"cell": {"a": 3.721, "c": 8.217}, "sites": [["Hf", "2a", 0, 0, 0], ["Rh", "2b", 0, 0, 0.5], ["Cu", "4d", 0, 0.5, 0.25]], "relaxed_in": "r²SCAN", "starting_structure": "a calculated one from the Alexandria database"}, "ground_state": {"method": "r²SCAN", "program": "our DFT code", "energy_above_hull_meV_per_atom": 0, "magnetic_order": "none"}, "notes_on_the_results": {"notes": ["Within 1.5 eV of the Fermi level the density of states, per eV and atom and averaged over about 0.1 eV, is highest (1.37) at −1.35 eV. Within 1.5 eV of the Fermi level it is lowest (0.22) at −0.60 eV.", "The rest of the states lies in shells that aren't named, such as most elements' outer s, or in no orbital, as between the atoms. At the Fermi level it is so large that the named shells are a poor description. Most metals' empty p shells aren't projected on, so their neighbours' counts and shares take in part of that weight."]}, "run_times": {"this_property": ["Our DFT code, r²SCAN single point with density of states (4 atoms, 11×11×11 k-mesh, 19×19×19 k-mesh for the density of states): 29 s on 4 vCPUs (AMD EPYC)."]}}